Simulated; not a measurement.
{"formula": "ZnTe", "space_group": "F-43m", "property": "a first look at the phonon spectrum and its stability", "method": {"name": "harmonic phonons in a learned potential, starting from the crystal as relaxed in r²SCAN+rVV10", "program": "the learned potential PET-MAD", "settings": {"potential": "PET-MAD"}, "run_in": "PET-MAD", "by_quantity": ["standard entropy: PET-MAD, harmonic, on a structure that the potential relaxed and DFT didn't, at 298 K", "heat capacity: PET-MAD, harmonic, at constant volume, on a structure that the potential relaxed and DFT didn't, at 298 K", "highest phonon at Γ without LO–TO splitting: PET-MAD, harmonic, on a structure that the potential relaxed and DFT didn't"], "in_general": "The potential, and not DFT, relaxes the crystal. Force constants come from moving each atom in a supercell. A potential has no electric fields or spins, so the LO–TO splitting is missing. In PET-MAD, 14 of 217 non-magnetic crystals known at room temperature have imaginary modes, and nine in ten of the stable ones' entropies lie within 8% of measured ones (CRC Handbook; Robie and Hemingway, 1995). The potential gives the forces, and no DFT is run. Our own scripts relax the crystal, and find the force constants and frequencies at the calculated wavevectors. phonopy interpolates, and the scripts sum over its modes."}, "notes": ["Harmonic phonons in the learned potential PET-MAD, which learned r²SCAN, from moving each atom in a supercell at least 21 Å across. The potential itself relaxed the crystal, to 28.52 Å³ per atom, and every value here is for that structure, which DFT didn't relax. The potential has no electric fields, so a polar insulator's LO–TO splitting is missing, and the top of its spectrum may be too low.", "Dispersion: every mode's frequency in cm⁻¹ along three lines from Γ, in the reciprocal axes of the conventional cell, up to the wave that doubles the primitive cell. A point with * is interpolated."], "structure": {"cell": {"a": 6.082}, "sites": [["Zn", "4a", 0, 0, 0], ["Te", "4c", 0.25, 0.25, 0.25]], "relaxed_in": "r²SCAN+rVV10", "starting_structure": "a measured one from the Crystallography Open Database"}, "values": {"has_no_imaginary_phonon_by_a_learned_potential": true, "lowest_optical_phonon_at_Γ_(negative_if_imaginary)_by_a_learned_potential_in_cm⁻¹": 180, "highest_phonon_at_Γ_without_the_LO_shift_by_a_learned_potential_in_cm⁻¹": 180, "lowest_phonon_among_the_waves_that_double_the_cell_(negative_if_imaginary)_by_a_learned_potential_in_cm⁻¹": 45, "most_imaginary_phonon_(negative_or_0_if_there_is_none)_by_a_learned_potential_in_cm⁻¹": 0, "top_of_the_phonon_spectrum_by_a_learned_potential_in_cm⁻¹": 203, "mean_phonon_frequency_by_a_learned_potential_in_cm⁻¹": 127, "ratio_of_the_lowest_phonon_gap's_upper_edge_to_its_lower_(1_if_there_is_no_gap)_by_a_learned_potential": 1.18, "zero-point_energy_by_a_learned_potential_in_meV_per_atom": 23.7, "vibrational_entropy_at_298_K_by_a_learned_potential_in_J/(K·mol_of_atoms)": 40.7, "harmonic_heat_capacity_at_298_K_by_a_learned_potential_in_J/(K·mol_of_atoms)": 24.0}, "notes_on_the_results": {"notes": ["Stability: no mode is imaginary at the wavevectors that were calculated, and the interpolation finds none between them, though it can miss a weak instability to a uniform strain.", "At Γ the optical modes are at 180 (×3) cm⁻¹. The whole spectrum's top is 203 cm⁻¹.", "On the zone's boundary, where a wave doubles the cell, the lowest mode at each point is 45 cm⁻¹ at L and 61 cm⁻¹ at X. The softest has 63% of its kinetic energy on Te and 37% on Zn, and moves the atoms mostly across the wavevector.", "Branches, with each element's share of their kinetic energy: 3 from 0 to 138 cm⁻¹ (66% Te, 34% Zn); 3 from 163 to 203 cm⁻¹ (66% Zn, 34% Te). The gap between them is 25 cm⁻¹ wide, and the frequency of its upper edge is 1.18 times that of its lower edge.", "The mean frequency is 127 cm⁻¹. By element it is 140 for Zn and 114 for Te. At 298 K the root-mean-square displacement along one axis is 0.117 Å for Zn and 0.102 Å for Te.", "The zero-point energy is 23.7 meV per atom, and the vibrational free energy, with it, is −46 meV per atom at 298 K, −203 at 600 K and −471 at 1000 K. At 298 K the entropy is 40.7 and the heat capacity at constant volume 24.0 J/(K·mol of atoms), which is 96% of 3R. These leave out anharmonicity, thermal expansion and any part of the electrons or spins.", "Along (ζ, 0, 0), ζ = 0: 0 (×3), 180 (×3); ζ = 1/4*: 34 (×2), 45, 180 (×2), 193; ζ = 1/2: 50 (×2), 89, 175 (×2), 193; ζ = 3/4*: 58 (×2), 122, 175 (×2), 184; ζ = 1: 61 (×2), 138, 176 (×2), 177.", "Along (ζ, ζ, 0), ζ = 0: as above; ζ = 1/4: 30, 43, 68, 176, 177, 203; ζ = 1/2: 51, 73, 110, 172, 175, 185; ζ = 3/4: 59, 79, 130, 167, 176, 182; ζ = 1: 61 (×2), 138, 176 (×2), 177.", "Along (ζ, ζ, ζ), ζ = 0: as above; ζ = 1/8*: 25 (×2), 46, 180 (×2), 194; ζ = 1/4*: 37 (×2), 85, 179 (×2), 196; ζ = 3/8*: 42 (×2), 121, 178 (×2), 181; ζ = 1/2: 45 (×2), 134, 177 (×2), 178."]}, "run_times": {"this_calculation": ["The learned potential PET-MAD, relaxation, and finite-displacement phonons in a supercell (256 atoms, 12 displacements): 19 s on 4 vCPUs (AMD EPYC).", "phonopy, phonon spectrum and thermal properties from given force constants (2 atoms): 2 s on 4 vCPUs (AMD EPYC).", "phonopy, phonon dispersion from given force constants (2 atoms): 2 s on 4 vCPUs (AMD EPYC).", "Together these used 92 vCPU-seconds."]}}